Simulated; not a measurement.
{"formula": "LaMo2O7F", "space_group": "P2/c", "property": "relaxed structure and formation energy", "method": {"name": "r²SCAN", "program": "dft", "known_error": "On oxides and halides in our tests, it missed measured formation enthalpies by 0.07 eV per atom and volumes by 1% on average. Its competing phases and elements may have used any of our builds. Put on one zero, their energies agreed within 0.13 meV per atom in nine of ten, but about one magnetic run in fifty ended in another state."}, "notes": ["A learned potential took the relaxation's first steps, and DFT finished it. No distortion of lower symmetry was looked for, except any that an order of spins or orbitals brings, so the crystal may be unstable against one.", "The hull is built from a list of measured and predicted phases of these elements, in the same method. Most of those were relaxed by a learned potential and then loosely by DFT, which in a few left the potential's cell as it was.", "In our tests the cohesive energies of 22 transition metals missed by 0.4 eV per atom on average, and a compound carries its elements' errors in proportion.", "A label such as O1 counts that element's sites, in the structure's order.", "The formation energy is relative to double hcp La, bcc Mo, O₂ molecules and F₂ molecules.", "Our list of phases has no other structure of this formula, so none was compared.", "In a wide-gap oxide of Ti, V, Nb, Ta, Mo or W, the gap in r²SCAN is typically 0 to 15% below the measured edge of absorption, by our tests."], "structure": {"cell": {"a": 4.573, "b": 6.913, "c": 11.458, "beta": 90.78}, "sites": [["La", "2e", 0, 0.1849, 0.25], ["Mo", "4g", 0.1067, 0.3465, 0.5965], ["O", "2e", 0, 0.5562, 0.25], ["O", "4g", 0.0033, 0.3578, 0.4375], ["O", "4g", 0.0199, 0.106, 0.6252], ["O", "4g", 0.4774, 0.3561, 0.6002], ["F", "2f", 0.5, 0.1943, 0.25]], "relaxed_in": "r²SCAN", "before_relaxation": {"source": "a guess, made by putting other elements into another crystal's structure, and relaxing or resizing it with learned potentials", "space_group": "P2/c", "cell": {"a": 4.58, "b": 6.872, "c": 11.499, "beta": 90.53}, "sites": [["La", "2e", 0, 0.1851, 0.25], ["Mo", "4g", 0.1077, 0.347, 0.5965], ["O", "2e", 0, 0.5559, 0.25], ["O", "4g", 0.0046, 0.3575, 0.4376], ["O", "4g", 0.0188, 0.1046, 0.6232], ["O", "4g", 0.4774, 0.3594, 0.6013], ["F", "2f", 0.5, 0.1756, 0.25]]}}, "values": {"formation_energy_eV_per_atom": -2.679, "energy_above_hull_meV_per_atom": 30, "cohesive_energy_eV_per_atom": 5.95, "band_gap_eV": 3.55, "gap_is_direct": true, "least_direct_gap_eV": 3.55, "density_g_per_cm3": 4.23, "volume_Å3_per_atom": 16.46, "magnetic_order": "none", "dimensions_of_bonding": 3, "is_polar": false, "nearest_neighbours_Å": {"Mo–O": 1.7, "La–F": 2.29}, "neighbours": {"La": "2 F at 2.29 Å and 5 O (2 at 2.46, 2 at 2.47 and 1 at 2.57 Å) [LaF₂O₅ pentagonal bipyramid]", "Mo": "5 O at 1.70 to 2.14 Å [MoO₅ square pyramid; 1 more O at 2.88 Å]", "O1": "2 Mo at 1.95 Å (140° apart) and 1 La at 2.57 Å", "O2": "2 Mo at 1.88 and 2.14 Å (106° apart) and 1 La at 2.46 Å", "O3": "1 Mo at 1.74 Å and 1 La at 2.47 Å", "O4": "1 Mo at 1.70 Å", "F": "2 La at 2.29 Å (177° apart)"}, "shortest_distances_of_other_pairs_Å": {"Mo–Mo": 3.21, "La–Mo": 3.72}, "lowest_mixture_of_other_formulas": [{"formula": "La2Mo3O12", "space_group": "C2/c", "share_of_atoms": 0.515, "formation_energy_eV_per_atom": -2.736, "structure_is_from": "the Materials Project"}, {"formula": "MoO3", "space_group": "P2_1/c", "share_of_atoms": 0.364, "formation_energy_eV_per_atom": -2.069, "structure_is_from": "the Materials Project"}, {"formula": "LaF3", "space_group": "P-3c1", "share_of_atoms": 0.121, "formation_energy_eV_per_atom": -4.508, "structure_is_from": "the Materials Project"}], "energy_above_that_mixture_meV_per_atom": 30}, "notes_on_the_results": {"notes": ["Through its 5 O and 2 F, La shares edges with 2 Mo, and corners with 2 La and 4 Mo. Through its 5 O, Mo shares edges with 1 La and 1 Mo, and corners with 2 La and 1 Mo (Mo–O–Mo 140°).", "The MoO₃ in the mixture lies 28 meV per atom below a measured form, which is in space group Pnma (COD 9014987).", "No moments survive from a start with parallel spins.", "The band gap is direct, at the zone-boundary point k = (0.5, 0.5, 0). Here k is in the reciprocal axes of the conventional cell."]}, "run_times": {"relaxation_and_ground_state": ["The learned potential PET-MAD, first guess at the structure, which DFT may not use (22 atoms): 9 s on 4 vCPUs (AMD EPYC).", "r²SCAN single point (22 atoms, 30 k-points, spin-polarised): 31 s on 4 vCPUs (AMD EPYC).", "r²SCAN single point (22 atoms, 112 k-points): 10 s on 16 vCPUs (AMD EPYC).", "r²SCAN relaxation (22 atoms, 30 k-points, 8 steps): 16 s on 16 vCPUs (AMD EPYC).", "r²SCAN single point with band energies, 3 runs (22 atoms, 30 k-points): from 6 s (bands at 17 k-points) to 16 s (bands at 84 k-points) on 16 vCPUs (AMD EPYC), summing to 35 s.", "Together these used 19 vCPU-minutes."]}}